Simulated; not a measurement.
{"formula": "AgCuAl2S4", "space_group": "I-42m", "property": "point defect", "of": {"defect": "Cu vacancy"}, "method": {"name": "DD-RSH-CAM supercell at one k-point, with the atoms held where r²SCAN left them after a search in PBEsol, and corrected for its size", "program": "VASP 6.6.1, with our DFT code for the band gap and the permittivities, and pydefect 0.10.1 for the correction"}, "notes": ["Charges from +1 to −1 were calculated, in a supercell of 48 atoms whose images lie 10.1 Å apart. There, at one mean-value k-point, away from Γ, VASP relaxed six defect structures with PBEsol, and then, with r²SCAN, the best at each charge that the defect held. A relaxation stops, often at its first step in the second functional, once it is predicted to gain under 4 meV more in the first or 8 meV in the second, and that gain is counted. One that runs out of steps may have up to 50 meV left. The size correction (after Kumagai and Oba) uses a static permittivity of 7.4 to 7.9 by axis.", "A shallow level's depth isn't the hybrid's own, since the model takes its mass and permittivity from the study in r²SCAN.", "The remaining notes are on the crystal's structure and ground state.", "r²SCAN puts Cu's and Ag's filled d levels too high, so such a compound's gap is typically 0.6 to 1.1 eV too narrow, and can close."], "caution": "Some of these results are doubtful; see the notes after them.", "structure": {"cell": {"a": 5.307, "c": 11.192}, "sites": [["Ag", "2a", 0, 0, 0], ["Cu", "2b", 0, 0, 0.5], ["Al", "4d", 0, 0.5, 0.25], ["S", "8i", 0.2329, 0.2329, 0.3651]], "relaxed_in": "r²SCAN", "starting_structure": "a calculated one from the Alexandria database"}, "values": {"host_band_gap_eV": 3.29, "stable_charges": [0, -1], "transition_levels": [{"charges": "0/-1", "above_valence_band_eV": 0.25, "below_conduction_band_eV": 3.04, "kind": "shallow acceptor"}]}, "ground_state": {"method": "r²SCAN", "program": "our DFT code", "energy_above_hull_meV_per_atom": 39, "magnetic_order": "none"}, "notes_on_the_results": {"notes": ["VASP then ran DD-RSH-CAM on two of the defect's structures and on the perfect cell, with the atoms held. Those are the states that were stable in r²SCAN or might become so, and the hybrid hasn't tested any other charge. The valence-band top is the perfect cell's highest level, moved by r²SCAN's step from its k-point to the true top, and the gap of 3.3 eV is DD-RSH-CAM's by our DFT code. DD-RSH-CAM's share of exact exchange falls from 100% at short range to 18% at long range, which is the inverse of the crystal's electronic permittivity, and is half way between at 0.4 Å. In our tests DD-RSH-CAM gives Cu₂O its measured gap, but makes those of CuCl, CuBr and CuI 0.5 to 0.8 eV too wide.", "As the Fermi level rises through the gap, the defect's charge goes from 0 to −1. (0/−1) is shallow: no deeper state of its hole was found, and a hydrogen-like model with a calculated band mass of 1.1 free-electron masses binds it by roughly 0.25 eV. No positive state was found to be stable in the gap.", "Counting from the valence-band top, the study from r²SCAN's energies, in HSE06's gap of 2.6 eV, has (0/−1) shallow, about 0.25 eV from the valence-band top by a hydrogen-like model.", "At a charge of −1, its 4 nearest S (at first 2.31 Å away) move about 0.05 Å inwards.", "In DD-RSH-CAM some of the charge is in a band at a charge of 0, so that state is left out.", "These further numbers aren't settled. A state at a charge of 0 isn't counted, since some of the charge is in a band. If it is counted, then by DD-RSH-CAM's own states, at 0 and −1, (0/−1) lies 0.45 eV above the valence-band top. The energy of so spread a hole depends on the cell. At its one k-point, the perfect crystal's highest filled level lies 0.08 eV below the valence-band top, and the hole gains up to 0.33 eV by exchange with itself."], "on_the_method": {"known_error": "This sort of defect wasn't checked systematically, but donors' levels deeper than 0.1 eV were 0.4 eV from measured ones on average, and anion vacancies' 0.2 eV."}}, "run_times": {"this_property": ["Our DFT code, r²SCAN DFPT permittivity and Born charges with their ground state (8 atoms, 5×5×5 k-mesh, further k-points of its own for the field's response): 16 s on 16 vCPUs (AMD EPYC).", "Our DFT code, RPA@r²SCAN dielectric matrix at one q-point with its ground state (8 atoms, 4 k-points, 657 empty bands, 150 eV screening cutoff): 11 s on 16 vCPUs (AMD EPYC).", "Our DFT code, DD-RSH-CAM single point (8 atoms, 75 k-points): 26 s on 16 vCPUs (AMD EPYC).", "Our DFT code, DD-RSH-CAM's screened stand-in single point with band energies (8 atoms, 75 k-points, bands at 2 k-points): 45 s on 16 vCPUs (AMD EPYC).", "Our DFT code, r²SCAN single point (8 atoms, 75 k-points): 5 s on 4 vCPUs (Intel Xeon 6975P-C).", "Our DFT code, HSE06 single point with band energies (8 atoms, 75 k-points, bands at 2 k-points): 33 s on 16 vCPUs (AMD EPYC).", "Our DFT code, r²SCAN single point with band energies (8 atoms, 147 k-points, bands at 4 k-points): 4 s on 4 vCPUs (Intel Xeon 6975P-C).", "Our DFT code, r²SCAN DFPT Γ-point phonons, permittivity and Born charges with their ground state (8 atoms, 5×5×5 k-mesh, further k-points of its own for the field's response): 32 s on 16 vCPUs (AMD EPYC).", "pydefect, finite-size charge corrections, 6 runs: 2 to 3 s each on 4 vCPUs, summing to 13 s.", "Its runs, timed or not, include those on the perfect crystal, and the semilocal search for the defect's structures."]}}